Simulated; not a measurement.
{"formula": "Ti2O3F", "space_group": "Pnnm", "property": "refractive index and optical absorption", "method": {"name": "r²SCAN+U by independent particles, moved to HSE06's gap, without excitons, local fields, phonons or spin–orbit coupling", "program": "dft", "known_error": "We have no test on magnets, and in our tests on 54 other crystals with direct gaps over 1.2 eV, it missed the refractive index measured below the gap by 3% on average."}, "notes": ["In a magnet one shift for all transitions is crude, and those within an ion's own shell, which colour many such crystals, are missing.", "The onsets share the error of HSE06's gap. We have no test on such magnets, and in our tests on 44 magnetic insulators of 3d metals HSE06 missed the measured gap by 0.7 eV on average.", "The remaining notes are on the crystal's structure and ground state.", "r²SCAN+U can choose the wrong magnetic order, or give one to a crystal that really has none."], "caution": "Some of these results are doubtful; see the notes after them.", "structure": {"cell": {"a": 4.742, "b": 9.047, "c": 2.959}, "sites": [["Ti", "4g", 0.3378, 0.3688, 0], ["O", "2a", 0, 0, 0], ["O", "4g", 0.3516, 0.7604, 0], ["F", "2c", 0, 0.5, 0]], "relaxed_in": "r²SCAN+U (U = 1.4 eV on Ti)", "starting_structure": "a calculated one from the Alexandria database"}, "values": {"refractive_index_at_long_wavelengths": 2.88, "electronic_permittivity": 8.27, "refractive_index_at_589_nm": 3.21, "refractive_index_at_589_nm_by_polarisation": {"along a": 2.95, "along b": 3.7, "along c": 3.05}, "birefringence_at_long_wavelengths": 0.373, "birefringence_at_589_nm": 0.757, "abbe_number": null, "onset_of_direct_absorption_at_1_per_μm_eV": 1.5, "onset_above_band_gap_eV": 0.39, "onset_of_direct_absorption_at_10_per_μm_eV": 1.63, "direct_absorption_at_589_nm_per_μm": 62, "efficiency_of_an_ideal_solar_cell_0.5_μm_thick_by_direct_absorption_percent": 21.4}, "ground_state": {"method": "r²SCAN+U", "program": "dft", "energy_above_hull_meV_per_atom": 22, "magnetic_order": "antiferromagnetic"}, "notes_on_the_results": {"notes": ["Every transition is moved up by 0.57 eV, which makes the least direct gap 1.48 eV, as in HSE06. The band gap in HSE06 is 1.10 eV, and without phonons nothing is absorbed between the two.", "The transition across r²SCAN+U's least direct gap is weak: its Kane energy 2|p|²/m is 0.04 eV, as a mean over polarisations (0.01 along a, 0.02 along b and 0.10 along c). That is summed over the 2 transitions within about 0.03 eV of the lowest. The first transition at that point whose mean Kane energy is 1 eV or more lies 0.59 eV higher.", "The polarisations' onsets lie close together: their spread, from where one reaches 1 per μm to where all do, is 0.05 eV.", "Up to 8 eV, the mean ε₂, smoothed by 0.1 eV, has peaks of 17 at 2.1 eV, 1.2 at 3.8 eV and 6.8 at 5.6 eV.", "Light of 589 nm lies above the direct gap, so the index there is the real part of a complex one, which we haven't tested and which can change fast with the wavelength. The mean index doesn't rise from 656 nm to 486, where it is 3.66 and 0.85, so it has no Abbe number.", "Sunlight (AM1.5G) offers 44.2 mA/cm² above the band gap of 1.10 eV, of which a film 500 nm thick on a mirror, with no reflection at its front, absorbs 29.1 by direct transitions. With only the radiative loss of a perfect absorber with that gap, a film's efficiency would be 21.4%. With so indirect a gap a real film also absorbs with a phonon's help, as silicon does, and could be far more efficient.", "The order of its spins splits polarisations that the given structure makes alike, so the spread of the onsets is unsure, and the birefringence may owe something to that order.", "The remaining notes are on the crystal's structure and ground state.", "Where a spin is spread over several atoms, as here, the gap in r²SCAN+U was mostly from a tenth to nearly all of HSE06's in our tests."]}, "run_times": {"this_property": ["HSE06 single point with band energies (24 atoms, 36 k-points, bands at 6 k-points, spin-polarised): 73 s on 16 vCPUs (Intel Xeon).", "r²SCAN+U single point with independent-particle optics (24 atoms, 150 k-points, 199 bands, k·p interpolation between the k-points, spin-polarised): 2.3 min on 16 vCPUs (Intel Xeon).", "r²SCAN+U single point with independent-particle optics (24 atoms, 150 k-points, 1 k-point for the optics, 70 empty bands, spin-polarised): 64 s on 16 vCPUs (Intel Xeon).", "Together these used 73 vCPU-minutes."]}}